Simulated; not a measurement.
{"formula": "Sr2RhIrO8", "space_group": "P-1", "property": "magnetic ground state among collinear orders", "method": {"name": "r²SCAN", "program": "dft", "known_error": "On insulators without a U in our tests, it told rightly whether a magnet has a net moment or is an antiferromagnet in 124 of 135, missed measured ordered moments by 0.4 μB on average, and gave an order to 9 of 22 that really have none. Its competing phases and elements may have used one too. Put on one zero, their energies agreed within 0.13 meV per atom in nine of ten, but about one magnetic run in fifty ended in another state."}, "notes": ["The moments are spins alone, and a site's is that within a sphere whose radius is about 0.4 of its atom's shortest bond. That holds only a third to three quarters of a 4d or 5d ion's spin.", "A label such as O1 counts that element's sites, in the structure's order.", "The values with spin–orbit coupling rest on a further run, with no atom moved and the spins started along c. All the others leave it out.", "The ground state's two gaps alone don't show whether spin–orbit coupling has inverted the bands.", "The magnetic orders were compared without spin–orbit coupling, which is strong on Rh, and can change which is lowest."], "caution": "Some of these results are doubtful; see the notes after them.", "structure": {"cell": {"a": 5.22, "b": 6.097, "c": 6.138, "alpha": 76.14, "beta": 69.93, "gamma": 74.52}, "sites": [["Sr", "2i", 0.3813, 0.8225, 0.3391], ["Rh", "1a", 0, 0, 0], ["Ir", "1c", 0, 0.5, 0], ["O", "2i", 0.1938, 0.0307, 0.6788], ["O", "2i", 0.2121, 0.6789, 0.0684], ["O", "2i", 0.2127, 0.5301, 0.6992], ["O", "2i", 0.2273, 0.1881, 0.0557]], "relaxed_in": "r²SCAN", "starting_structure": "a calculated one from the Alexandria database"}, "values": {"magnetic_order": "antiferromagnetic", "kind_of_order_is_decided_in_this_method": true, "net_moment_μB_per_formula_unit": 0.0, "site_moments_μB": {"Rh": [0.82, -0.82], "O1": [0.38, -0.38], "O2": [0.05, -0.05]}, "with_spin_orbit": {"sizes_of_spin_moments_μB": {"Rh": 0.81, "O": {"from": 0.01, "to": 0.38}}}, "without_it_on_the_same_k_points": {"sizes_of_spin_moments_μB": {"Rh": 0.82, "O": {"from": 0.01, "to": 0.38}}}, "list_of_orders": [{"order": "the ground state's order (spins opposed in none of the Rh–Rh pairs at 5.22 Å, all at 6.10 Å and all at 6.14 Å)", "energy_meV_per_magnetic_atom": -4.2}, {"order": "spins opposed in all of the Rh–Rh pairs at 5.22 Å, all at 6.10 Å and all at 6.14 Å", "energy_meV_per_magnetic_atom": -3.7}, {"order": "spins opposed in none of the Rh–Rh pairs at 5.22 Å, none at 6.10 Å and all at 6.14 Å", "energy_meV_per_magnetic_atom": -3.2}, {"order": "spins opposed in all of the Rh–Rh pairs at 5.22 Å, all at 6.10 Å and none at 6.14 Å", "energy_meV_per_magnetic_atom": -2.9}, {"order": "parallel spins", "energy_meV_per_magnetic_atom": 0}]}, "ground_state": {"method": "r²SCAN", "program": "dft", "energy_above_hull_meV_per_atom": 93}, "notes_on_the_results": {"notes": ["By their coarse meshes of k-points, the list's energies can be several meV off.", "Spins are parallel out to 5.22 Å, and opposed in all of the Rh–Rh pairs at 6.10 Å and in all at 6.14 Å. The spins form alternating (011) layers, 4.4 Å apart.", "This is the lowest state found from nine collinear starts. The list's distances and energies, per Rh, are from rougher runs with fewer k-points, on the structure relaxed from parallel spins. With the full k-points, and relaxed only where that promised a gain, this state lies 4.2 meV per Rh below parallel spins. Relaxing this order promised next to no gain, so its structure is the one to which the parallel start relaxed. The list leaves out further states, from −2.2 up.", "Without a U, the gap in r²SCAN of a compound with moments on an open d shell can be several times too narrow."]}}